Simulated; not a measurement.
{"formula": "EuMgRuH6", "space_group": "F-43m", "property": "Mössbauer parameters", "of": {"nucleus": "151Eu"}, "method": {"name": "r²SCAN", "program": "dft", "known_error": "In our tests its isomer shifts missed 26 measured ones by 1.3 mm/s on average, of a range of 14."}, "notes": ["The parameters are for atoms at rest. Velocities are for the γ ray of 21.54 keV.", "The isomer shift is against EuF₃, from the density at the nucleus by a straight line that is fitted to the measured shifts of 26 sites. It spreads the shifts of Eu(II) about half as widely again as they are measured. For Eu(III) it has held only in oxides and a fluoride. Beside Cl and Br, r²SCAN left that ion partly divalent, and its shift 4 mm/s too low.", "The remaining notes are on the crystal's structure and ground state.", "r²SCAN can make the volume of a compound of divalent Eu 5% too small.", "r²SCAN puts europium's filled 4f states too high, so the real gap may be much wider than r²SCAN's.", "r²SCAN can choose the wrong magnetic order, or give one to a crystal that really has none."], "values": {"sites": {"Eu": {"isomer_shift_mm_per_s": -9.2, "quadrupole_coupling_mm_per_s": 0}}}, "structure": {"cell": {"a": 7.071}, "sites": [["Eu", "4a", 0, 0, 0], ["Mg", "4b", 0.5, 0.5, 0.5], ["Ru", "4c", 0.25, 0.25, 0.25], ["H", "24g", 0.0093, 0.25, 0.25]], "relaxed_in": "r²SCAN", "starting_structure": "a calculated one, made by putting other elements into a structure from the Materials Project or the Crystallography Open Database and relaxing it with the learned potential PET-OMat"}, "ground_state": {"method": "r²SCAN", "program": "dft", "energy_above_hull_meV_per_atom": 39, "magnetic_order": "ferromagnetic"}, "notes_on_the_results": {"notes": ["No hyperfine field is given, since in our tests at Eu and Gd its contact part was 3 to 8 times the whole measured field."]}, "run_times": {"this_property": ["r²SCAN single point with electric field gradients (9 atoms, 8×8×8 k-mesh, spin-polarised): 25 s on 4 vCPUs (Intel Xeon)."]}}